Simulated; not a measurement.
{"formula": "Li2BaHfCl8", "space_group": "C2/m", "property": "band gap", "method": {"name": "HSE06, without phonons or spin–orbit coupling, but for the values that name the coupling", "program": "dft"}, "notes": ["The change that spin–orbit coupling makes to the gap is from HSE06 made self-consistent with it."], "caution": "The crystal's structure or ground state is in some doubt; see the notes after the results.", "values": {"band_gap_eV": 4.79, "gap_type": "direct", "valence_top_at": "Γ", "conduction_bottom_at": "Γ", "least_direct_gap_eV": 4.79, "band_gap_with_spin_orbit_eV": 4.77, "least_direct_gap_with_spin_orbit_eV": 4.77}, "structure": {"cell": {"a": 9.252, "b": 7.973, "c": 8.677, "beta": 99.95}, "sites": [["Li", "4i", 0.452, 0, 0.7883], ["Ba", "2a", 0, 0, 0], ["Hf", "2c", 0, 0, 0.5], ["Cl", "4i", 0.2633, 0, 0.5175], ["Cl", "4i", 0.3234, 0, -0.0017], ["Cl", "8j", 0.0235, 0.2163, 0.7065]], "relaxed_in": "r²SCAN+rVV10", "starting_structure": "a calculated one from the Alexandria database"}, "ground_state": {"method": "r²SCAN+rVV10", "program": "dft", "energy_above_hull_meV_per_atom": 93, "band_gap_eV": 3.88, "band_gap_with_spin_orbit_eV": 3.85, "magnetic_order": "none"}, "notes_on_the_results": {"notes": ["The remaining notes are on the crystal's structure and ground state.", "The crystal's relaxation moved far from the starting structure."], "on_the_method": {"known_error": "In our tests on ten ionic halides to which it gave 4 to 6 eV, HSE06 was 1.1 to 2.6 eV narrower than the measured band gap."}}, "run_times": {"this_property": ["HSE06 single point with band energies (12 atoms, 18 k-points, bands at 4 k-points): 14 s on 16 vCPUs (Intel Xeon).", "HSE06 single point (12 atoms, 16 k-points): 9 s on 16 vCPUs (Intel Xeon).", "HSE06+SOC single point (12 atoms, 16 k-points): 43 s on 16 vCPUs (Intel Xeon).", "Together these used 18 vCPU-minutes."]}}